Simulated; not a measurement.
{"formula": "MnVO3", "space_group": "Pnma", "property": "Bader charges", "method": {"name": "r²SCAN+U (U = 1.7 eV on Mn and 1 eV on V), with Bader's analysis of the density", "program": "our DFT code", "known_error": "In our tests on over 100 crystals, our DFT code's and VASP's mean charges of an element differed by 0.01 e in the median, and by about 0.3 e at most, in perchlorates, where our DFT code's match a calculation with all the electrons."}, "notes": ["Sites are numbered by element in the order of the structure's list, and are given only where an element's atoms differ by 0.05 e or more.", "A Bader charge is not an oxidation state: in a salt it's usually smaller, and in an alloy it also counts how the atoms share the space.", "Our own script averages the atoms' charges, and gives any maximum of the density on a bond between two like atoms of a non-metal or metalloid to those atoms.", "The remaining notes are on the crystal's structure and ground state.", "A real form can lie above another if it is made at high pressure or temperature. DFT can also misrank two forms, as r²SCAN puts rutile above anatase, and hcp Co above bcc.", "In our tests on oxides, the gap in r²SCAN with a U missed measured ones by 0.5 eV on average, and was about as often too wide as too narrow.", "r²SCAN+U can choose the wrong magnetic order, or give one to a crystal that really has none."], "caution": "The crystal's structure or ground state is in some doubt; see the notes after the results.", "values": {"mean_charges_e": {"Mn": 1.57, "V": 2.2, "O": -1.26}, "charges_of_unlike_sites_e": {"O1": -1.29, "O2": -1.24}, "mean_basin_volumes_Å3": {"Mn": 9.5, "V": 6.8, "O": 11.2}}, "structure": {"cell": {"a": 5.212, "b": 7.501, "c": 5.118}, "sites": [["Mn", "4c", 0.0483, 0.25, 0.4932], ["V", "4a", 0, 0, 0], ["O", "4c", 0.4509, 0.25, 0.61], ["O", "8d", 0.2023, 0.5574, 0.6798]], "relaxed_in": "r²SCAN+U (U = 1.7 eV on Mn and 1 eV on V)", "starting_structure": "a calculated one from the Materials Project"}, "ground_state": {"method": "r²SCAN+U", "program": "our DFT code", "energy_above_hull_meV_per_atom": 57, "magnetic_order": "antiferromagnetic"}, "notes_on_the_results": {"notes": ["The remaining notes are on the crystal's structure and ground state.", "Another structure of this formula, one from OQMD in space group P-1, lies 46 meV per atom below the crystal.", "In its magnetic order, a distortion shifts atoms by up to 0.07 Å, which is averaged out in the structure that is given."]}, "run_times": {"this_property": ["Our DFT code, r²SCAN+U single point with Bader charges (20 atoms, 200 k-points, spin-polarised): 85 s on 16 vCPUs (Intel Xeon)."]}}